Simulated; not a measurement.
{"material": "amorphous Ge₀.₈Al₀.₂O₁.₉ on GaN", "family": "amorphous insulators on GaN and silicon carbide", "design": {"channel": "GaN", "host": "Ge", "guest": "Al", "share": 0.2, "nitrogen": 0}, "what": "one cell of amorphous Ge₀.₈Al₀.₂O₁.₉", "formula": "Al8Ge32O76", "method": "Quenched from the melt with the learned potential PET-MAD, which also gave the vibrations, and relaxed with its cell in r²SCAN (our DFT code). The gap with vibrations is from one snapshot, so its difference from the gap at rest is noisy. A gap is at Γ. It passes over one filled level for every 20 anions, and up to as many empty ones that are spread over fewer than ten atoms. The optical permittivity is from r²SCAN in VASP.", "check_against_measurements": {"summary": "Barriers for holes were compared with 18 photoemission values from three groups, mostly of simple oxides on GaN. A change of insulator within one group's values was 0.63 eV off, against 1.03 eV for predicting no change, but among the metal oxides alone it was hardly better than predicting no change. Barriers for electrons failed the same check (1.6 eV off, no better than no change), and oxynitrides, the interface's own dipole and the other properties are unchecked.", "properties": {"barrier for holes": {"bar": "missed, with an error in a change of 0.63 eV, where 0.5 was allowed and predicting no change gives 1.03", "least_change_taken_as_resolved": "0.65 eV"}}, "failed": {"barrier for electrons": "an error in a change of 1.63 eV, against a bar of 0.50 and 1.60 for predicting no change"}}, "known_limit": "Against 12 measured cases on GaN and SiC, ten of this method's conduction edges were within about 0.8 eV, as often high as low. MgO's was about 3 eV too low, and that of an oxide of Al and Ti 1.5 eV too high. So a change in the barrier for electrons between insulators was no better than predicting none.", "caveats": ["By our own rule, a cell is partly crystallised if its cations' strongest Bragg peak is over half a perfect crystal's. Glassy ones have 0.15 to 0.4 of it, and some lie between.", "The hybrid's gaps of these glasses can miss those of real films by about 2 eV either way. Silica's is 9.9 eV against a measured 8.9 (Afanas'ev and Stesmans, 2000), and MgO's barriers on GaN are 2.3 eV for holes and 0.1 for electrons, against a measured 1.2 and 2.8 (Supardan and colleagues, 2019)."], "quench_ps": 14.7, "partly_crystallised": false, "density_g_cm3": 3.548, "optical_permittivity_zz": 2.601, "gap_ev": {"r2scan": 3.481, "hse06": 4.674, "dielectric_dependent_pbe0": 6.853, "dielectric_dependent_pbe0_with_vibrations": 6.412}, "cations": {"Al": {"anions_around": 4.0, "median_bond_angstrom": 1.764}, "Ge": {"anions_around": 4.0, "median_bond_angstrom": 1.745}}, "largest_force_left_ev_angstrom": 0.021, "structure_from_learned_potential": {"lattice_angstrom": [[12.057, 0.0, 0.0], [0.0, 12.057, 0.0], [0.0, 0.0, 12.057]], "sites_fractional": [["O", 0.9257, 0.9207, 0.4941], ["O", 0.806, 0.1508, 0.9684], ["O", 0.053, 0.2975, 0.5153], ["O", 0.8032, 0.8471, 0.1053], ["Ge", 0.2882, 0.9769, 0.9099], ["Ge", 0.8437, 0.8056, 0.4983], ["Al", 0.8286, 0.1653, 0.2619], ["Ge", 0.4898, 0.9729, 0.5783], ["O", 0.2861, 0.8924, 0.3959], ["O", 0.2231, 0.8676, 0.9812], ["O", 0.351, 0.3122, 0.3086], ["Ge", 0.8972, 0.828, 0.0026], ["O", 0.4882, 0.7941, 0.3583], ["O", 0.1102, 0.9388, 0.1785], ["Al", 0.1104, 0.1867, 0.9377], ["Ge", 0.2141, 0.8492, 0.1243], ["Al", 0.6179, 0.2141, 0.2159], ["O", 0.8134, 0.6132, 0.0313], ["O", 0.1312, 0.6392, 0.4843], ["Ge", 0.4032, 0.1464, 0.0528], ["O", 0.7409, 0.3986, 0.4553], ["Ge", 0.8033, 0.2846, 0.0226], ["O", 0.6542, 0.6489, 0.8563], ["Ge", 0.8781, 0.4695, 0.703], ["O", 0.9084, 0.0559, 0.2202], ["O", 0.7293, 0.8209, 0.4105], ["Ge", 0.4512, 0.3973, 0.256], ["O", 0.3968, 0.2477, 0.9464], ["O", 0.3478, 0.8719, 0.1736], ["O", 0.2234, 0.1187, 0.3681], ["O", 0.1512, 0.9927, 0.5546], ["O", 0.2351, 0.479, 0.8153], ["O", 0.9019, 0.6827, 0.4415], ["Ge", 0.013, 0.032, 0.1264], ["O", 0.5441, 0.0488, 0.6953], ["O", 0.9016, 0.3853, 0.0514], ["O", 0.0184, 0.7666, 0.0378], ["O", 0.4634, 0.0274, 0.3156], ["O", 0.6913, 0.1271, 0.3114], ["Ge", 0.2458, 0.2192, 0.2679], ["Ge", 0.0174, 0.2444, 0.6439], ["Ge", 0.7154, 0.322, 0.7826], ["O", 0.6331, 0.9244, 0.2276], ["Ge", 0.0776, 0.6454, 0.0909], ["O", 0.6072, 0.6242, 0.4406], ["O", 0.3746, 0.0534, 0.5446], ["O", 0.8537, 0.7734, 0.8711], ["O", 0.8097, 0.9813, 0.8088], ["Ge", 0.246, 0.6139, 0.5723], ["O", 0.9901, 0.5705, 0.1776], ["Ge", 0.4372, 0.4901, 0.0173], ["Ge", 0.663, 0.8217, 0.1346], ["Ge", 0.8677, 0.5141, 0.1198], ["O", 0.7446, 0.1934, 0.7167], ["O", 0.296, 0.4804, 0.045], ["O", 0.2604, 0.7092, 0.6816], ["O", 0.9484, 0.9694, 0.9913], ["O", 0.2297, 0.47, 0.5916], ["Ge", 0.257, 0.017, 0.4663], ["Al", 0.6063, 0.0067, 0.3447], ["O", 0.4346, 0.7329, 0.84], ["Ge", 0.4415, 0.3192, 0.8324], ["O", 0.601, 0.9828, 0.4884], ["Ge", 0.2332, 0.3829, 0.7068], ["O", 0.9214, 0.3318, 0.7187], ["O", 0.3719, 0.6344, 0.504], ["O", 0.3625, 0.3151, 0.7136], ["O", 0.5032, 0.4315, 0.5067], ["Ge", 0.1872, 0.4548, 0.9503], ["O", 0.4406, 0.531, 0.3049], ["O", 0.2136, 0.0961, 0.9001], ["O", 0.9705, 0.4657, 0.3908], ["Ge", 0.9978, 0.5824, 0.4797], ["Ge", 0.3995, 0.8986, 0.3058], ["O", 0.8821, 0.5467, 0.821], ["O", 0.1255, 0.2969, 0.2741], ["Al", 0.8346, 0.415, 0.3486], ["O", 0.1415, 0.273, 0.7182], ["O", 0.895, 0.2781, 0.3283], ["O", 0.9639, 0.1151, 0.6247], ["O", 0.5681, 0.2767, 0.7649], ["Ge", 0.6099, 0.3465, 0.4603], ["Al", 0.0152, 0.9835, 0.5919], ["Ge", 0.4772, 0.5612, 0.4435], ["Al", 0.7912, 0.6301, 0.8899], ["Ge", 0.3676, 0.798, 0.7295], ["Ge", 0.6113, 0.168, 0.6617], ["O", 0.7857, 0.4786, 0.2313], ["O", 0.2851, 0.1657, 0.1373], ["O", 0.5731, 0.3227, 0.3119], ["O", 0.7317, 0.4358, 0.6956], ["Ge", 0.6233, 0.7397, 0.3534], ["O", 0.461, 0.8378, 0.6241], ["O", 0.4899, 0.6216, 0.0339], ["Ge", 0.8687, 0.8612, 0.7455], ["O", 0.4947, 0.401, 0.1189], ["O", 0.5245, 0.168, 0.1241], ["O", 0.799, 0.7884, 0.6414], ["O", 0.1888, 0.7085, 0.1579], ["O", 0.138, 0.3246, 0.9579], ["Al", 0.0316, 0.3206, 0.3786], ["O", 0.0513, 0.1532, 0.0676], ["O", 0.9636, 0.5389, 0.6125], ["O", 0.5936, 0.2203, 0.5286], ["O", 0.9998, 0.1541, 0.8447], ["Ge", 0.5454, 0.7064, 0.9288], ["O", 0.3142, 0.9236, 0.7778], ["O", 0.4075, 0.0185, 0.9858], ["Ge", 0.8943, 0.071, 0.885], ["O", 0.0955, 0.5632, 0.9745], ["O", 0.0013, 0.8971, 0.7128], ["O", 0.6541, 0.7007, 0.2164], ["O", 0.5925, 0.8205, 0.008], ["O", 0.7172, 0.3513, 0.9237], ["O", 0.7492, 0.247, 0.1549], ["O", 0.4782, 0.4492, 0.8835]]}, "structure_after_r2scan": {"lattice_angstrom": [[12.244, -0.111, -0.015], [-0.111, 12.063, -0.111], [-0.015, -0.111, 11.904]], "sites_fractional": [["O", 0.9277, 0.9141, 0.4941], ["O", 0.8133, 0.1516, 0.9716], ["O", 0.0472, 0.2957, 0.5149], ["O", 0.8128, 0.8374, 0.1179], ["Ge", 0.2866, 0.9796, 0.9082], ["Ge", 0.8429, 0.8007, 0.4987], ["Al", 0.8248, 0.1666, 0.261], ["Ge", 0.4846, 0.9732, 0.5753], ["O", 0.286, 0.8938, 0.3919], ["O", 0.2144, 0.8756, 0.98], ["O", 0.3501, 0.317, 0.3093], ["Ge", 0.8978, 0.8228, 0.0063], ["O", 0.4855, 0.797, 0.354], ["O", 0.1024, 0.9338, 0.1833], ["Al", 0.1146, 0.1829, 0.9415], ["Ge", 0.2091, 0.8529, 0.1239], ["Al", 0.618, 0.2179, 0.215], ["O", 0.8097, 0.6152, 0.0322], ["O", 0.1302, 0.6382, 0.4895], ["Ge", 0.4034, 0.1513, 0.0504], ["O", 0.7402, 0.4002, 0.4541], ["Ge", 0.804, 0.2866, 0.0223], ["O", 0.6534, 0.6415, 0.8535], ["Ge", 0.8821, 0.4647, 0.7066], ["O", 0.9066, 0.0596, 0.2217], ["O", 0.7292, 0.8186, 0.4135], ["Ge", 0.4517, 0.3981, 0.254], ["O", 0.3976, 0.2513, 0.9433], ["O", 0.3431, 0.8758, 0.1685], ["O", 0.2257, 0.1191, 0.3653], ["O", 0.1487, 0.9946, 0.551], ["O", 0.2419, 0.4714, 0.8186], ["O", 0.9001, 0.6764, 0.4455], ["Ge", 0.0114, 0.0299, 0.1308], ["O", 0.5376, 0.0512, 0.6945], ["O", 0.9007, 0.3896, 0.0509], ["O", 0.0197, 0.7611, 0.0241], ["O", 0.4652, 0.0281, 0.3085], ["O", 0.6888, 0.1314, 0.3106], ["Ge", 0.2456, 0.2223, 0.2676], ["Ge", 0.0168, 0.2417, 0.6447], ["Ge", 0.7128, 0.3206, 0.7811], ["O", 0.6405, 0.9249, 0.229], ["Ge", 0.0769, 0.6456, 0.0868], ["O", 0.6, 0.6325, 0.4483], ["O", 0.3727, 0.054, 0.5424], ["O", 0.8488, 0.7732, 0.8721], ["O", 0.8115, 0.9812, 0.8091], ["Ge", 0.2443, 0.61, 0.5753], ["O", 0.9876, 0.5771, 0.1764], ["Ge", 0.4387, 0.4937, 0.0165], ["Ge", 0.6712, 0.8187, 0.1381], ["Ge", 0.8658, 0.5185, 0.1201], ["O", 0.7396, 0.1913, 0.7144], ["O", 0.3005, 0.4806, 0.0484], ["O", 0.2629, 0.7042, 0.688], ["O", 0.9453, 0.9665, 0.9957], ["O", 0.2268, 0.4663, 0.5912], ["Ge", 0.2549, 0.0177, 0.4639], ["Al", 0.6043, 0.0105, 0.3421], ["O", 0.4437, 0.7399, 0.8378], ["Ge", 0.4417, 0.3216, 0.8277], ["O", 0.5963, 0.9842, 0.4866], ["Ge", 0.2347, 0.3778, 0.705], ["O", 0.9246, 0.3285, 0.7233], ["O", 0.3674, 0.6309, 0.5052], ["O", 0.3623, 0.3124, 0.7079], ["O", 0.5058, 0.4349, 0.5107], ["Ge", 0.1919, 0.4505, 0.9543], ["O", 0.4429, 0.5317, 0.3061], ["O", 0.2176, 0.0995, 0.8943], ["O", 0.9714, 0.4654, 0.3908], ["Ge", 0.9978, 0.5816, 0.4834], ["Ge", 0.3986, 0.8999, 0.3016], ["O", 0.8816, 0.5453, 0.8252], ["O", 0.1269, 0.2973, 0.2767], ["Al", 0.8354, 0.4161, 0.3487], ["O", 0.1419, 0.2692, 0.7167], ["O", 0.8938, 0.2803, 0.3265], ["O", 0.9632, 0.1114, 0.6252], ["O", 0.5668, 0.2802, 0.7598], ["Ge", 0.6095, 0.3508, 0.4611], ["Al", 0.0157, 0.9809, 0.5928], ["Ge", 0.475, 0.5622, 0.4474], ["Al", 0.7886, 0.6288, 0.8885], ["Ge", 0.3697, 0.7977, 0.7292], ["Ge", 0.6079, 0.1675, 0.6575], ["O", 0.7867, 0.4817, 0.2331], ["O", 0.2872, 0.1703, 0.1352], ["O", 0.5709, 0.3255, 0.3113], ["O", 0.7372, 0.4319, 0.6939], ["Ge", 0.6182, 0.7432, 0.3565], ["O", 0.4561, 0.8378, 0.6185], ["O", 0.4891, 0.6274, 0.0323], ["Ge", 0.8688, 0.8604, 0.7469], ["O", 0.4974, 0.4059, 0.1167], ["O", 0.5242, 0.1746, 0.121], ["O", 0.7984, 0.7853, 0.6426], ["O", 0.1855, 0.7121, 0.1555], ["O", 0.1393, 0.3216, 0.9648], ["Al", 0.0293, 0.3215, 0.3773], ["O", 0.0608, 0.147, 0.0734], ["O", 0.9671, 0.535, 0.6166], ["O", 0.5916, 0.2228, 0.5249], ["O", 0.0045, 0.149, 0.8482], ["Ge", 0.5508, 0.7066, 0.9264], ["O", 0.3152, 0.922, 0.7765], ["O", 0.4055, 0.0213, 0.9845], ["Ge", 0.8976, 0.0691, 0.8882], ["O", 0.1005, 0.5572, 0.9744], ["O", 0.0004, 0.8958, 0.715], ["O", 0.6509, 0.6997, 0.2192], ["O", 0.6088, 0.8185, 0.0058], ["O", 0.7152, 0.3472, 0.9247], ["O", 0.7482, 0.249, 0.1547], ["O", 0.479, 0.4522, 0.8807]]}, "run_times": ["r²SCAN and HSE06 on the channel's crystal in our DFT code (4 atoms): 11 s on 16 vCPUs (Intel Xeon).", "melt, quench and vibrations of the glass with PET-MAD, 6 runs (116 atoms): 2,200 to 2,791 s each on 4 vCPUs (AMD EPYC).", "r²SCAN relaxation of the glass in our DFT code, 6 runs (116 atoms): 243 to 450 s each on 16 vCPUs (Intel Xeon).", "levels of the glass in our DFT code, once with HSE06 and twice with dielectric-dependent PBE0, 6 runs (116 atoms): 543 to 1,738 s each on 16 vCPUs (Intel Xeon).", "melt and quench of the insulator on the channel with PET-MAD, 10 runs (293 atoms): 981 to 2,770 s each on 16 vCPUs (AMD EPYC, Intel Xeon).", "r²SCAN relaxation of the stack in our DFT code, 10 runs (383 atoms): 373 to 1,180 s each on 16 vCPUs (Intel Xeon)."]}